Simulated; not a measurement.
{"formula": "Sr2Pt3AgSb4", "space_group": "P-4m2", "property": "electric field gradients and quadrupole couplings", "method": {"name": "r²SCAN", "program": "dft", "known_error": "These runs use's own PAW data, which differ from the ground state's."}, "notes": ["The gradients are for atoms at rest. Vzz is the tensor's principal value of largest size. A coupling is the size of eQVzz/h, for the isotope's tabulated quadrupole moment Q (Stone, IAEA, INDC(NDS)-0833, 2021). A site's number counts its element's sites in the structure's order.", "Spin–orbit coupling is left out, which can move the gradients at and beside Pt and Sb. In our tests it moved some heavy elements' by next to nothing, and Bi's in Bi₂Se₃ by over half."], "caution": "Some of these results are doubtful; see the notes after them.", "values": {"sites": {"Sr": {"Vzz_1e21_V_per_m2": 1.22, "asymmetry": 0.93, "isotope": "87Sr", "quadrupole_coupling_size_MHz": 9.03, "highest_NQR_line_MHz": 1.39}, "Pt1": {"Vzz_1e21_V_per_m2": -6.65, "asymmetry": 0.0, "Vzz_axis": "along c"}, "Pt2": {"Vzz_1e21_V_per_m2": -8.21, "asymmetry": 0.12, "Vzz_axis": "along c (towards a neighbouring Sb)"}, "Ag": {"Vzz_1e21_V_per_m2": -2.03, "asymmetry": 0.0}, "Sb1": {"Vzz_1e21_V_per_m2": -14.6, "asymmetry": 0.0, "isotope": "121Sb", "quadrupole_coupling_size_MHz": 192, "highest_NQR_line_MHz": 57.7}, "Sb2": {"Vzz_1e21_V_per_m2": -14.3, "asymmetry": 0.0, "isotope": "121Sb", "quadrupole_coupling_size_MHz": 188, "highest_NQR_line_MHz": 56.5}, "Sb3": {"Vzz_1e21_V_per_m2": -5.11, "asymmetry": 0.3, "isotope": "121Sb", "quadrupole_coupling_size_MHz": 67.0, "highest_NQR_line_MHz": 19.8}}}, "structure": {"cell": {"a": 4.691, "c": 10.862}, "sites": [["Sr", "2g", 0, 0.5, 0.2438], ["Pt", "1a", 0, 0, 0], ["Pt", "2g", 0, 0.5, 0.621], ["Ag", "1b", 0.5, 0.5, 0], ["Sb", "1c", 0.5, 0.5, 0.5], ["Sb", "1d", 0, 0, 0.5], ["Sb", "2g", 0, 0.5, 0.8641]], "relaxed_in": "r²SCAN", "starting_structure": "a calculated one from the Alexandria database"}, "ground_state": {"method": "r²SCAN", "program": "dft", "energy_above_hull_meV_per_atom": 34, "magnetic_order": "none"}, "notes_on_the_results": {"notes": ["By Löwdin's projections in the DFT code, Pt1's d orbitals hold 9.18 electrons, and dxy + dx²−y² − (dxz + dyz)/2 − dz² is +0.04, with z along the axis of Vzz; Pt2's d orbitals hold 9.08 electrons, and dxy + dx²−y² − (dxz + dyz)/2 − dz² is −0.03, with z along the axis of Vzz. These counts move charge from anions to cations, so they compare only between sites with like neighbours, and to about 0.03 electron. A positive imbalance makes Vzz more positive, but uneven p orbitals, which aren't counted, often outweigh it.", "The gradient at Pt1 and Pt2 is what is left of large parts that cancel.", "At Sr, Ag, Sb1, Sb2 and Sb3, a coarser mesh of k-points may change the gradient by up to a quarter, or by 0.04 × 10²¹ V/m² where it is small.", "We haven't compared a gradient at Pt1 and Pt2 with measurement, so the known error doesn't cover it.", "Where the asymmetry is near 1, Vzz's sign and axis say little."]}, "run_times": {"this_property": ["r²SCAN single point with electric field gradients (10 atoms, 1,620 k-points): 88 s on 4 vCPUs (Intel Xeon).", "r²SCAN single point with electric field gradients on a coarser k-mesh as a check (10 atoms, 768 k-points): 1.8 min on 4 vCPUs (Intel Xeon).", "r²SCAN single point (10 atoms, 384 k-points): 45 s on 4 vCPUs (AMD EPYC).", "Together these used 16 vCPU-minutes."]}}